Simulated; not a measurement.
{"formula": "Rb2Li2TiSe4", "space_group": "P4_2/mcm", "property": "electric field gradients and quadrupole couplings", "method": {"name": "r²SCAN+rVV10", "program": "dft", "known_error": "In our tests on 74 crystals, 83 quadrupole couplings of various elements lay typically 10% from the measured ones, and within 25% four times in five, though small ones can be far off."}, "notes": ["The gradients are for atoms at rest. Vzz is the tensor's principal value of largest size. A coupling is the size of eQVzz/h, for the isotope's tabulated quadrupole moment Q (Stone, IAEA, INDC(NDS)-0833, 2021).", "The remaining notes are on the crystal's structure and ground state.", "The gap in r²SCAN+rVV10 is typically 20 to 30% too narrow, by our tests."], "caution": "Some of these results are doubtful; see the notes after them.", "values": {"sites": {"Rb": {"Vzz_1e21_V_per_m2": -0.5, "asymmetry": 0.82, "isotope": "87Rb", "quadrupole_coupling_size_MHz": 1.62, "highest_NQR_line_MHz": 0.896}, "Li": {"Vzz_1e21_V_per_m2": 0.052, "asymmetry": 0.67, "isotope": "7Li", "quadrupole_coupling_size_MHz": 0.051, "highest_NQR_line_MHz": 0.027}, "Ti": {"Vzz_1e21_V_per_m2": 0.007, "asymmetry": 0.0, "Vzz_axis": "along c", "isotope": "49Ti", "quadrupole_coupling_size_MHz": 0.039, "highest_NQR_line_MHz": 0.008}, "Se": {"Vzz_1e21_V_per_m2": 2.08, "asymmetry": 0.6}}}, "structure": {"cell": {"a": 6.097, "c": 13.425}, "sites": [["Rb", "4i", 0.264, 0.264, 0], ["Li", "4e", 0, 0.5, 0.25], ["Ti", "2b", 0, 0, 0.25], ["Se", "8o", 0.2275, 0.2275, 0.3509]], "relaxed_in": "r²SCAN+rVV10", "starting_structure": "a guess, made by putting other elements into another crystal's structure, and relaxing or resizing it with learned potentials"}, "ground_state": {"method": "r²SCAN+rVV10", "program": "dft", "energy_above_hull_meV_per_atom": 0, "magnetic_order": "none"}, "notes_on_the_results": {"notes": ["Where the asymmetry is near 1, Vzz's sign and axis say little."]}, "run_times": {"this_property": ["r²SCAN+rVV10 single point with electric field gradients (18 atoms, 72 k-points): 38 s on 4 vCPUs (Intel Xeon)."]}}